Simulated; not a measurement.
{"formula": "Ba2YTaO6", "space_group": "Fm-3m", "property": "point defect", "of": {"defect": "Ti on Ta's site"}, "method": {"name": "HSE06 supercell at one k-point, with the atoms held where r²SCAN left them after a search in PBEsol, and corrected for its size", "program": "VASP 6.6.1, with our DFT code for the band gap and the permittivities, and pydefect 0.10.1 for the correction", "known_error": "Only two deep acceptors' levels were checked, which were 0.06 and 0.13 eV deeper than measured; it binds localised holes less deeply than our study in r²SCAN, by up to 2 eV in the widest gaps."}, "notes": ["This Ti has no valence electron left to give once the defect's charge is −1, so at +1 the further holes are on the host's atoms. Only the nearest neighbours are listed, so longer bonds may be left out.", "In such a compound of Ta, HSE06's gap may be too wide as well as too narrow, and the levels' depths err with it.", "The remaining notes are on the crystal's structure and ground state.", "In a wide-gap oxide of Ti, V, Nb, Ta, Mo or W, the gap in r²SCAN is typically 0 to 15% below the measured edge of absorption, by our tests."], "caution": "Some of these results are doubtful; see the notes after them.", "values": {"host_band_gap_eV": 4.96, "stable_charges": [1, -1, -2], "transition_levels": [{"charges": "+1/-1", "above_valence_band_eV": 0.98, "below_conduction_band_eV": 3.99}, {"charges": "-1/-2", "above_valence_band_eV": 4.68, "below_conduction_band_eV": 0.28}]}, "structure": {"cell": {"a": 8.458}, "sites": [["Ba", "8c", 0.25, 0.25, 0.25], ["Y", "4a", 0, 0, 0], ["Ta", "4b", 0.5, 0.5, 0.5], ["O", "24e", 0.2643, 0, 0]], "relaxed_in": "r²SCAN", "starting_structure": "a calculated one from the Materials Project"}, "ground_state": {"method": "r²SCAN", "program": "our DFT code", "energy_above_hull_meV_per_atom": 0, "magnetic_order": "none"}, "notes_on_the_results": {"notes": ["The perfect crystal gains by a distortion that a defect or a carrier set off in another calculation, so it is probably unstable at 0 K, and these numbers are for the undistorted form.", "Charges from +3 to −2 were calculated, in a supercell of 60 atoms whose images lie 10.4 Å apart. There, at one mean-value k-point, away from Γ, VASP relaxed 18 defect structures with PBEsol, and then, with r²SCAN, the best at each charge that the defect held. A relaxation stops, often at its first step in the second functional, once it is predicted to gain under 4 meV more in the first or 8 meV in the second, and that gain is counted. One that runs out of steps may have up to 50 meV left. The size correction (after Kumagai and Oba) uses a static permittivity of 44.", "VASP then ran HSE06 on six of the defect's structures and on the perfect cell, with the atoms held. Those are the states that were stable in r²SCAN or might become so, with any other spin that lay lowest in PBEsol but that neither of the two could hold, and the hybrid hasn't tested any other charge. The valence-band top is the perfect cell's highest level, moved by r²SCAN's step from its k-point to the true top, and the gap of 5.0 eV is HSE06's by our DFT code. These values leave out spin–orbit coupling, which narrows the ground state's gap by 0.07 eV.", "As the Fermi level rises through the gap, the defect's charge goes from +1 to −1, then −2. (+1/−1) lies 0.98 eV above the valence-band top and 3.99 eV below the conduction-band bottom. It takes more than one electron at once (negative U), and there the charge 0 lies 0.24 eV higher. (−1/−2) lies 4.68 eV above the valence-band top and 0.28 eV below the conduction-band bottom.", "Counting from the valence-band top, the study from r²SCAN's energies, in the same gap, has (+1/0) at 0.82 eV; (0/−1) at 0.93 eV; (−1/−2) at 4.86 eV. That study's energy at a charge of 0 isn't plain r²SCAN's, whose self-interaction tends to spread a carrier. The trapped hole's energy is taken from its orbital, as calculated in the same structure without that carrier.", "At a charge of −1, it has 6 O at 1.99 Å, where Ta had 6 O at 1.99 Å. At a charge of −2, with one unpaired electron and 89% of the atoms' spin on one Ti, it has 6 O at 2.03 to 2.06 Å, where Ta had 6 O at 1.99 Å. At a charge of +1, it has 6 O at 1.85 to 2.11 Å, where Ta had 6 O at 1.99 Å, and 2 O atoms have moved 0.7 Å off their sites, and two O have formed a bond of 1.51 Å.", "At a charge of +2, HSE06 leaves a force of 0.9 eV/Å, net of any in the perfect cell, on an atom of a localised state that misses being stable by 0.09 eV, so that state might gain up to some tenths of an eV by relaxing. With self-interaction taken out, the study in r²SCAN traps a hole 0.93 eV from the valence-band top, at a charge of 0. Methods can differ by half an eV or more on such a carrier, even on one structure.", "Where Ti has a partly filled d or f shell, its levels are less sure, since its structures and spins come from semilocal functionals, and a hybrid too can misplace such a shell. That near the conduction-band bottom, and at so high a charge, (−1/−2) may not lie in the gap at all, given the error of the correction for the cell's size.", "Another form of this crystal is 1 meV per atom lower, so this one may be unstable to a distortion that this supercell can't hold."]}, "run_times": {"this_property": ["Our DFT code, HSE06 single point (10 atoms, 4×4×4 k-mesh): 15 s on 16 vCPUs (AMD EPYC).", "Our DFT code, r²SCAN single point with band energies (10 atoms, 5×5×5 k-mesh, bands at 4 k-points): 6 s on 4 vCPUs (AMD EPYC).", "Our DFT code, r²SCAN DFPT Γ-point phonons, permittivity and Born charges with their ground state (10 atoms, 4×4×4 k-mesh, further k-points of its own for the field's response): 40 s on 4 vCPUs (Intel Xeon).", "pydefect, finite-size charge corrections, 29 runs: 2 to 3 s each on 4 vCPUs, summing to 60 s.", "Its runs, timed or not, include those on the perfect crystal, and the semilocal search for the defect's structures."]}}